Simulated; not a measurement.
{"formula": "KAuF4", "space_group": "I4/mcm", "property": "quasiparticle band gap", "method": {"name": "G₀W₀ from r²SCAN, without phonons or spin–orbit coupling, but for the values that name the coupling", "program": "dft", "known_error": "In our tests on 16 semiconductors with heavy atoms, none an oxide, G₀W₀ from r²SCAN missed the measured band gap by 0.2 eV on average without spin–orbit coupling, and by 0.13 with it."}, "notes": ["For the gap with spin–orbit coupling, each band edge is moved as the coupling moves it in r²SCAN.", "Excitons absorb light below this gap: in our calculations on halides by 0.1 eV in a network with a narrow gap, as in PbI₂, and by 0.5 to 2.3 eV where the gap is wide or the complexes are separate, as in NaCl, LiF and Cs₂TiBr₆.", "The DFT code gives the quasiparticle levels, and our own scripts extrapolate them in plane waves and k-points and interpolate them onto a denser mesh of k-points.", "Coordinates of k are in the reciprocal axes of the conventional cell."], "caution": "Some of these results are doubtful; see the notes after them.", "values": {"band_gap_eV": 6.93, "gap_type": "indirect, but nearly direct", "valence_top_at": "zone-boundary point k = (0, 0, 1)", "conduction_bottom_at": "zone-boundary point k = (0.5, 0.5, 0)", "least_direct_gap_eV": 6.95, "least_direct_gap_at": "zone-boundary point k = (0.5, 0.5, 0)", "numerical_error_eV": 0.07, "quasiparticle_weight_at_valence_top": 0.8, "quasiparticle_weight_at_conduction_bottom": 0.82, "gap_between_the_same_states_in_r²SCAN_eV": 2.94, "gap_between_the_same_states_with_bare_exchange_eV": 14.1, "band_gap_with_spin_orbit_eV": 6.82, "least_direct_gap_with_spin_orbit_eV": 6.83}, "structure": {"cell": {"a": 5.983, "c": 11.408}, "sites": [["K", "4a", 0, 0, 0.25], ["Au", "4d", 0, 0.5, 0], ["F", "16l", 0.1631, 0.6631, 0.1187]], "relaxed_in": "r²SCAN", "starting_structure": "a measured one from the Crystallography Open Database"}, "ground_state": {"method": "r²SCAN", "program": "dft", "energy_above_hull_meV_per_atom": 0, "band_gap_eV": 2.94, "band_gap_with_spin_orbit_eV": 2.83, "magnetic_order": "none"}, "notes_on_the_results": {"notes": ["Other k-points, in another valley or along a flat band, lie so near an edge in energy that whether the gap is direct is too close to tell. Taken at face value, the valence band is 0.02 eV lower at the zone-boundary point k = (0.5, 0.5, 0) than at the zone-boundary point k = (0, 0, 1), and the conduction band is 0.05 eV higher at a point near k = (0.29, 0.29, 0) than at the zone-boundary point k = (0.5, 0.5, 0).", "In r²SCAN the valence-band top is at the zone-boundary point k = (0.5, 0.5, 0), where G₀W₀'s band is too near its own top to tell which is higher.", "On 32 k-points, with the screening and the empty bands cut off at 100 eV, G₀W₀'s gap is an unconverged 6.81 eV. Extrapolating the mesh, from 16 and 32 points, changes that by −0.01 eV. Extrapolating the basis, by runs with harder PAW files and cutoffs of up to 260 eV on a coarser mesh, and by a remainder that is fitted to higher cutoffs in small cells, changes it by +0.13 eV. The numerical error is about ±0.07 eV, mostly from the basis.", "G₀W₀ more than doubles r²SCAN's gap, so it depends more than usual on that start. In our tests on 14 such crystals, a start from HSE06 gave 0.1 to 1.3 eV more, with a median of 0.45."]}, "run_times": {"this_property": ["G₀W₀@r²SCAN quasiparticle energies with their ground state, 5 runs (12 atoms): from 11 s (4 k-points, 520 bands, 100 eV screening cutoff) to 33 s (4 k-points, 1,039 bands, 165 eV screening cutoff) on 4 vCPUs (AMD EPYC), summing to 1.8 min.", "G₀W₀@r²SCAN quasiparticle energies with their ground state (12 atoms, 4 k-points, 2,000 bands, 260 eV screening cutoff): 34 s on 16 vCPUs (AMD EPYC).", "r²SCAN single point with band energies (12 atoms, 75 k-points, bands at 6 k-points): 8 s on 4 vCPUs (Intel Xeon).", "r²SCAN+SOC single point with band energies (12 atoms, 75 k-points, with a search for the band edges over many further k-points): 9 s on 16 vCPUs (AMD EPYC).", "Together these used 19 vCPU-minutes."]}}